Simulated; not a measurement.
{"formula": "KFePuS3", "space_group": "P2_1/m", "property": "effective masses", "method": {"name": "r²SCAN+rVV10 without spin–orbit coupling or phonons, as the bare bands' conductivity masses, averaged over each edge's carriers at 300 K", "program": "The DFT code and BoltzTraP2 26.3.1", "known_error": "Our tests don't cover masses that fail their checks, or that are from a gap under 0.1 eV."}, "notes": ["Carrier masses, by BoltzTraP2 on the DFT code's bands in r²SCAN+rVV10 without spin–orbit coupling, whose gap is 0.06 eV. They are averaged over the carriers in all of a band edge's valleys at 300 K, with one relaxation time. The figures in these notes are only a guide, and aren't given as values.", "Values are capped at 50 mₑ. A heavier mass is only rough, and the interpolation's noise can make it far too light.", "In reality an actinide's 5f bands are much changed by spin–orbit coupling and by correlation, which are left out, so the figures for any edge that is made of them are only a rough guide.", "The remaining notes are on the crystal's structure and ground state.", "A partly filled 5f shell has several states in r²SCAN, and a calculation can end in one that is up to 0.1 eV per atom above the lowest, with another gap and another ranking of the magnetic orders.", "r²SCAN puts the filled 5f levels of plutonium too high and the empty ones too low, so the real gap may be much wider than r²SCAN's.", "r²SCAN+rVV10 can choose the wrong magnetic order, or give one to a crystal that really has none."], "caution": "Some of these results are doubtful; see the notes after them.", "values": {"electron_mass_mₑ": null, "hole_mass_mₑ": null}, "structure": {"cell": {"a": 8.825, "b": 3.96, "c": 9.051, "beta": 105.32}, "sites": [["K", "2e", 0.1919, 0.25, 0.2222], ["Fe", "2e", 0.0715, 0.25, 0.5872], ["Pu", "2e", 0.6649, 0.25, 0.1606], ["S", "2e", 0.1164, 0.25, 0.847], ["S", "2e", 0.5518, 0.25, 0.8448], ["S", "2e", 0.8015, 0.25, 0.4798]], "relaxed_in": "r²SCAN+rVV10", "starting_structure": "a calculated one from the Alexandria database"}, "ground_state": {"method": "r²SCAN+rVV10", "program": "dft", "energy_above_hull_meV_per_atom": 42, "magnetic_order": "antiferromagnetic", "kind_of_order_is_decided_in_this_method": false}, "notes_on_the_results": {"notes": ["Electrons: 0.81 mₑ along [101], 1.28 along b and over 280 at 2° from [10−1], with a harmonic mean of 1.49. Their density-of-states mass, with all bands and valleys, is 3.14 mₑ. At the edge's own wavevector, the next band of its spin lies 0.10 eV higher. Among the states within 0.1 eV of the edge, that vertical distance falls to zero.", "Holes: 1.91 mₑ along b, 10.3 along [101] and 2400 at 2° from [10−1], with a harmonic mean of 4.83. Their density-of-states mass, with all bands and valleys, is 4.22 mₑ. At the edge's own wavevector, the next band of its spin lies 0.25 eV lower. Among the states within 0.1 eV of the edge, that vertical distance falls to about 0.21 eV.", "The magnetic cell is twice as large as the crystal's primitive cell. That folds the bands, so the next band can be the same one, brought from another wavevector.", "With a gap under 0.1 eV the masses are unsure, since a slight error in the levels could close it, or change a light mass greatly.", "The remaining notes are on the crystal's structure and ground state.", "The ground state's moments on plutonium are the spins alone, without the orbital moments that spin–orbit coupling brings. The real moments on plutonium, and their order, may be quite different, or they may vanish.", "The magnetic order is undecided, since the lowest states are too close to rank with confidence."]}, "run_times": {"this_property": ["r²SCAN+rVV10 single point with band energies, 7 runs (24 atoms, 144 k-points, spin-polarised): from 2.2 min (bands at 32 k-points) to 22 min (bands at 252 k-points) on 16 vCPUs, summing to 55 min.", "BoltzTraP2, band interpolation and Boltzmann transport (24 atoms, 22 bands, 619 irreducible k-points): 17 s on 4 vCPUs (Intel Xeon).", "Together these used 15 vCPU-hours."]}}